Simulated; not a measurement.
{"formula": "MgFeSb", "space_group": "P4/nmm", "property": "relaxed structure and formation energy", "method": {"name": "r²SCAN", "program": "dft", "known_error": "On magnetic metals in our tests, it missed measured formation enthalpies by 0.08 eV per atom and volumes by 2% on average. Its competing phases and elements may have used any of our builds. Put on one zero, their energies agreed within 0.13 meV per atom in nine of ten, but about one magnetic run in fifty ended in another state."}, "notes": ["A learned potential took the relaxation's first steps, and DFT finished it. No distortion of lower symmetry was looked for, except any that an order of spins or orbitals brings, so the crystal may be unstable against one.", "The values with spin–orbit coupling rest on a further run, with no atom moved and the spins started along c. All the others leave it out.", "The hull is built from a list of measured and predicted phases of these elements, in the same method. Most of those were relaxed by a learned potential and then loosely by DFT, which in a few left the potential's cell as it was.", "In our tests the cohesive energies of 22 transition metals missed by 0.4 eV per atom on average, and a compound carries its elements' errors in proportion.", "Our list of phases has no other structure of this formula, so none was compared.", "r²SCAN puts the magnetic metals Cr, Fe and Co too low in energy beside many of their compounds, so one that has been made can seem unstable, most of all where that element is among its competing phases. In our tests, the formation energies of CoSb, Co₂P, Zr₂Co, HfCo₂, FeGe, FeSi and Cr₃Si lay about 0.1 to 0.2 eV per atom above measured ones, but those of Pt's alloys with Cr or Fe (CrPt₃, FePt, FePt₃ and Fe₃Pt) lay about as far below.", "In square sheets of Fe in tetrahedra, r²SCAN gives moments that are too large, and often a gap. Real crystals with such sheets are mostly metals, with smaller moments or, as in FeSe and LiFeAs, no magnetic order.", "r²SCAN can give a metal moments that are too large, or that the real one lacks, and can choose the wrong order."], "caution": "Some of these results are doubtful; see the notes after them.", "structure": {"origin_choice": 2, "cell": {"a": 4.154, "c": 6.741}, "sites": [["Mg", "2c", 0.25, 0.25, 0.3077], ["Fe", "2a", 0.75, 0.25, 0], ["Sb", "2c", 0.25, 0.25, 0.7366]], "relaxed_in": "r²SCAN", "before_relaxation": {"source": "a calculated one from the Alexandria database", "space_group": "C2/m", "cell": {"a": 6.008, "b": 5.93, "c": 6.5, "beta": 90.67}, "sites": [["Mg", "4i", 0.2481, 0, 0.2964], ["Fe", "4g", 0, 0.2234, 0], ["Sb", "4i", 0.2637, 0, 0.7453]]}}, "values": {"formation_energy_eV_per_atom": -0.166, "energy_above_hull_meV_per_atom": 122, "cohesive_energy_eV_per_atom": 3.14, "band_gap_eV": 0.0, "states_at_fermi_level_per_eV_per_atom": 0.1, "unenhanced_sommerfeld_coefficient_mJ_per_K2_per_mol_of_atoms": 0.23, "density_g_per_cm3": 5.76, "volume_Å3_per_atom": 19.39, "magnetic_order": "antiferromagnetic", "kind_of_order_is_decided_in_this_method": true, "net_moment_μB_per_formula_unit": 0.0, "formation_energy_with_spin_orbit_eV_per_atom": -0.164, "band_gap_with_spin_orbit_eV": 0.0, "states_at_fermi_level_with_spin_orbit_per_eV_per_atom": 0.09, "dimensions_of_bonding": 3, "is_polar": false, "nearest_neighbours_Å": {"Fe–Sb": 2.73, "Mg–Sb": 2.89}, "neighbours": {"Mg": "5 Sb (1 at 2.89 and 4 at 2.95 Å) and 4 Fe at 2.94 Å", "Fe": "4 Sb at 2.73 Å, 4 Mg at 2.94 Å and 4 Fe at 2.94 Å", "Sb": "4 Fe at 2.73 Å and 5 Mg (1 at 2.89 and 4 at 2.95 Å)"}, "shortest_distances_of_other_pairs_Å": {"Mg–Mg": 3.92}, "lowest_mixture_of_other_formulas": [{"formula": "Mg3Sb2", "space_group": "Ia-3", "share_of_atoms": 0.556, "formation_energy_eV_per_atom": -0.517, "structure_is_from": "the Materials Project"}, {"formula": "Fe", "share_of_atoms": 0.333}, {"formula": "Sb", "share_of_atoms": 0.111}], "energy_above_that_mixture_meV_per_atom": 122}, "notes_on_the_results": {"notes": ["The states at the Fermi level are averaged over about 0.1 eV. Its bands overlap so little that this average may be what gives it most of them, so they and the Sommerfeld coefficient are only rough.", "The crystal's relaxation began in space group C2/m with 6 atoms in the primitive cell, and ended within 0.03 Å of the higher symmetry of space group P4/nmm.", "The formation energy is relative to hcp Mg, ferromagnetic bcc Fe and rhombohedral Sb.", "The Mg₃Sb₂ in the mixture lies 21 meV per atom below its usual form, which is in space group P-3m1 (COD 1539534).", "Any gap is under 0.05 eV, as the valence and conduction bands touch or nearly do.", "With spin–orbit coupling it has no gap, as the valence and conduction bands overlap by at least 0.03 eV. Without it there is none, as they overlap by at least 0.02 eV. The two overlaps come from different k-points, so a change in them needn't all be the coupling's."]}, "run_times": {"relaxation_and_ground_state": ["The learned potential PET-OMat, first guess at the structure, which DFT may not use (6 atoms): 10 s on 4 vCPUs (AMD EPYC).", "r²SCAN single point, 6 runs (6 atoms): from 10 s (384 k-points, light settings) to 71 s (384 k-points, spin-polarised, light settings) on 4 vCPUs (Intel Xeon), summing to 2.8 min.", "r²SCAN single point, 8 runs (spin-polarised, light settings): from 8 s (6 atoms, 500 k-points) to 30 s (24 atoms, 98 k-points) on 16 vCPUs (Intel Xeon), summing to 2.1 min.", "r²SCAN relaxation, 10 runs: from 10 s (6 atoms, 324 k-points, 8 steps) to 41 s (6 atoms, 784 k-points, spin-polarised, 5 steps) on 16 vCPUs, summing to 3.6 min.", "r²SCAN single point with band energies, 4 runs (12 atoms, 392 k-points, spin-polarised): from 20 s (bands at 31 k-points) to 47 s (bands at 261 k-points) on 16 vCPUs (Intel Xeon), summing to 2.1 min.", "r²SCAN single point with density of states (12 atoms, 98 k-points, 784-point k-mesh for the density of states, spin-polarised): 27 s on 16 vCPUs (Intel Xeon).", "r²SCAN+SOC single point with density of states (12 atoms, 98 k-points, 784-point k-mesh for the density of states): 6.5 min on 16 vCPUs (Intel Xeon).", "r²SCAN+SOC single point with band energies (12 atoms, 98 k-points, bands at 15 k-points): 57 s on 16 vCPUs (Intel Xeon).", "Together these used 4.4 vCPU-hours."]}}